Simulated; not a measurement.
{"property": "hyperfine couplings of a paramagnetic defect, as ESR and ENDOR would see them", "host": "monoclinic HfO₂", "formula": "HfO2", "defect": "S on a site of O next to S on a site of O", "symbol": "S_O–S_O", "charge": 1, "spin_S": "1/2", "lies_on": "site 2 of O's 2 kinds (3 Hf at a mean 2.08 Å in the crystal) and site 2 of O's 2 kinds (3 Hf at a mean 2.08 Å in the crystal)", "method": "Every coupling is calculated by DFT, and not measured, in the plane-wave PAW program VASP 6.6.1 (a patched build), with the tensors as in Szász, Hornos, Marsman and Gali (Phys. Rev. B 88, 075202). Each is under its method's name: the screened hybrid HSE06; DD-PBE0, an unscreened hybrid with a share of 1/ε∞ = 0.22 of exact exchange (with ε∞ from r²SCAN in our DFT code); the meta-GGA r²SCAN; or the GGA PBEsol. With less exact exchange a trapped carrier tends to spread further. The cell has 144 sites, on r²SCAN's lattice from our DFT code, with the Γ point alone, a cutoff of 400 eV and the PAW files Hf_sv, O and S_GW. The starting structure and the spin came from an earlier search over sites, shapes and spins, in r²SCAN and HSE06 in our DFT code. HSE06 relaxed it at that spin, aiming at forces under 0.05 eV/Å. Each method was then made self-consistent at that one structure and spin, from HSE06's orbitals. The contact term includes VASP's perturbative term for the core's polarisation at O, which VASP finds with a GGA's potential in every method. It leaves out the frozen core's polarisation at Hf and S. No quadrupole coupling is given for Hf, as the field gradient there depends too much on the PAW file or on spin–orbit coupling. The calculation is scalar-relativistic, with no spin–orbit coupling, and so has no g shift and no orbital term. It has no vibrations either. Nuclear spins, moments and abundances are from EasySpin's table, after Stone (IAEA INDC(NDS)-0658 and 0650).", "lab_check": "For nuclei other than transition-metal guests' own, the method passed its check against 73 measured couplings of 45 centres: HSE06's median error in a coupling's size was 7%, with 65 within 30%. DD-PBE0's was 7%, r²SCAN's 10% and PBEsol's 19%. HSE06's median error in 16 measured quadrupole couplings' sizes was 8%, and 58 of 71 centres had the point group of their source's model. Signs weren't checked, and many of the measured values were read from abstracts or from others' tables. Another 8 measured centres have no finished calculation.", "known_error": "In tests in HSE06 on a few centres, the largest coupling of the atom with the most spin changed by up to 7% in a cell twice as large (5 centres, in SiC, AlN, Si₃N₄ and HfO₂), by up to 3% with a higher cutoff and finer grids (9 centres), and by under 1% when relaxed further (10). In the first two of those tests, weaker couplings changed by up to 11% and 6%. All of those were at the Γ point. For five more centres in smaller cells of InGaZnO₄, In₂O₃ and ZnO, three of them at a mean-value point, the higher cutoff and finer grids changed none by over 4%. In narrower gaps the spin reaches further, and the errors are larger: for Se⁺ in Si, in PBEsol, 512 sites on a mesh changed the nearest Si's coupling by about 20%, and a weaker one by over a factor of two. Each PAW file was tested on a few small radicals or free ions, against all-electron X2C in PySCF in the same functional, with the coupling's operator by our own code. Each isotope below has VASP's error in a for the worst test with s-like spin, and for the worst with pure p or d spin, whose a comes from polarisation alone, where there was such a test. Those errors are percentages of the all-electron HSE06 value, and a positive one lies on the side away from zero. With p or d spin, much of r²SCAN's and PBEsol's difference from HSE06 in a is this error in the core's treatment, so b and the atoms' spins compare the functionals more fairly. The field gradients weren't tested in that way. Quadrupole couplings of B, Zn, Ga, Ge and In may be somewhat off. Searching 61 defects again, with three times the random moves, found a lower state at 7 of their 183 stable charges (4%).", "definitions": "Couplings are for H = S·A·I, with the state's whole spin S, and include the sign of the isotope's magnetic moment. The isotropic part a is the contact term. The axial part b is half of the dipolar principal value of largest size, so an axial tensor has a + 2b along its axis and a − b across it. At g = 2, 28.0 MHz splits a line by 1 mT. Vzz is the electric field gradient's principal value of largest size, and η is |Vxx − Vyy|/|Vzz|. In the methods other than HSE06, b and Vzz are from the principal values whose axes lie nearest to HSE06's. An atom's spin is the net spin, in electrons, of all the space that is nearer to it than to any other atom, so a vacancy's is shared among its neighbours. The parts by angular momentum are those within its PAW sphere, which misses much of a diffuse orbital and can take in some of a neighbour's. Places are in Å from the defect's middle. They and the axes are in the Cartesian frame of the primitive cell below. A small v is a vacancy.", "notes": ["In the search this charge was never the lowest, at any Fermi level in the gap, so it would be seen only out of equilibrium, as after light or irradiation.", "A list of an atom's neighbours stops at twelve, so more can lie within its range of lengths."], "structure_in_HSE06": {"in_words": "One S lies 0.75 Å from a 3-fold site of O, with 3 Hf at 2.42 to 2.60 Å, 1 S at 2.54 Å and 8 O at 2.60 to 3.04 Å. One S lies 0.84 Å from a 3-fold site of O, with 4 Hf at 2.40 to 3.08 Å, 1 S at 2.54 Å and 7 O at 2.77 to 3.06 Å. Those two atoms are 2.54 Å apart.", "atoms_as_element_x_y_z_spin": ["S 0.47 -1.18 -0.09 0.47", "S -0.47 1.18 0.09 0.29", "Hf 1.88 0.83 -0.27 0.02", "Hf -1.78 -2.01 0.21 0.00", "Hf -1.62 3.44 0.32 0.07", "Hf -1.02 1.09 -2.44 0.00", "O -0.49 -3.57 -0.40 0.04", "Hf 0.96 -1.50 2.45 0.00", "O 0.87 0.32 -2.31 0.00", "O 2.59 -0.30 1.43 0.00", "O -2.54 2.28 -1.38 0.01", "O -0.89 2.83 2.28 0.01", "O 2.06 -3.04 1.24 0.04", "O -2.27 -0.51 -1.23 0.00", "O -0.83 -2.49 2.11 0.00", "O 2.48 -2.94 -1.39 0.02", "O -2.64 -0.39 1.42 0.00"]}, "spin_on_all_atoms_by_element": {"HSE06": {"Hf": 0.09, "O": 0.15, "S": 0.77}, "DD-PBE0": {"Hf": 0.09, "O": 0.15, "S": 0.76}, "r²SCAN": {"Hf": 0.09, "O": 0.16, "S": 0.75}, "PBEsol": {"Hf": 0.1, "O": 0.18, "S": 0.71}}, "isotopes": {"³³S": {"I": "3/2", "γ/2π_MHz/T": 3.272, "Q_barn": -0.0678, "natural_abundance_percent": 0.76, "tests_on_radicals": {"with s-like spin": {"all_electron_a_in_HSE06_MHz": 230, "VASP's_error_percent": {"HSE06": 1, "r²SCAN": -3, "PBEsol": 3}}, "with pure p spin": {"all_electron_a_in_HSE06_MHz": 34.3, "VASP's_error_percent": {"HSE06": -1, "r²SCAN": -18, "PBEsol": 18}}, "VASP's_error_in_b_in_HSE06_percent": 0}}, "¹⁷⁷Hf": {"I": "7/2", "γ/2π_MHz/T": 1.728, "Q_barn": 3.37, "natural_abundance_percent": 18.6, "tests_on_radicals": {"with pure d spin": "none", "with s-like spin": {"all_electron_a_in_HSE06_MHz": 511, "VASP's_error_percent": {"HSE06": 10, "r²SCAN": 10, "PBEsol": 12}}, "VASP's_error_in_b_in_HSE06_percent": -7}}, "¹⁷O": {"I": "5/2", "γ/2π_MHz/T": -5.774, "Q_barn": -0.0256, "natural_abundance_percent": 0.038, "tests_on_radicals": {"with s-like spin": {"all_electron_a_in_HSE06_MHz": -275, "VASP's_error_percent": {"HSE06": 3, "r²SCAN": 15, "PBEsol": 6}}, "with pure p spin": {"all_electron_a_in_HSE06_MHz": -58.8, "VASP's_error_percent": {"HSE06": 5, "r²SCAN": 69, "PBEsol": 19}}, "VASP's_error_in_b_in_HSE06_percent": 2}}}, "about_the_shells": "No symmetry was imposed on the runs. The approximate point group has those of the crystal's operations that keep the nearby atoms within 0.07 Å (0.2 Å in a flexible network, if its bonds match), and the main spins and their couplings within 15%, in HSE06 or on a mesh if one was run. Spins and tensors are averaged over it, since the supercell and its k-point often have less symmetry than the defect. Where they split like nuclei by more than that, the group found is too low. A shell is the nuclei of one element that lie about as far from the defect's middle and whose principal values match within about 5% of the largest, by symmetry or by chance. Its values are their mean, and its place, neighbours and axis are those of one of them. Only the defect's own atoms, those with the most spin and the most strongly coupled are given, and none that lies nearly as close to the defect's image in the next cell. The values are for one frozen structure, whose spin can be gathered on fewer atoms than ESR finds. A real centre that hops or tunnels between like distortions shows their average, and one on another of the host's sites may differ.", "approximate_point_group": "C1", "shells": [{"nucleus": "³³S", "count": 1, "role": "the defect's own", "place_Å": "-0.47 1.18 0.09", "from_the_nearest_atom_with_the_most_spin_Å": 2.54, "neighbours": "4 Hf at 2.40 to 3.08 Å and 1 S at 2.54 Å", "spin_on_each_atom": {"HSE06": 0.29, "DD-PBE0": 0.29, "r²SCAN": 0.289, "PBEsol": 0.286}, "spin_in_its_sphere_in_HSE06": {"s": 0.02, "p": 0.173, "d": 0.011}, "isotropic_a_MHz": {"HSE06": 88.2, "DD-PBE0": 86.4, "r²SCAN": 95.8, "PBEsol": 78.5}, "axial_b_MHz": {"HSE06": 27.9, "DD-PBE0": 27.9, "r²SCAN": 27.3, "PBEsol": 27.2}, "principal_values_in_HSE06_MHz": [144, 60.4, 60.2], "axis_of_b_in_HSE06": "-0.14 0.99 0.00", "quadrupole_coupling_eQVzz/h_MHz": {"HSE06": -18.2, "DD-PBE0": -18.2, "r²SCAN": -17.7, "PBEsol": -17.3}, "η_in_HSE06": 0.41}, {"nucleus": "³³S", "count": 1, "role": "the defect's own and the one with the most spin in HSE06", "place_Å": "0.47 -1.18 -0.09", "neighbours": "3 Hf at 2.42 to 2.60 Å, 1 S at 2.54 Å and 4 O at 2.60 to 2.78 Å", "spin_on_each_atom": {"HSE06": 0.474, "DD-PBE0": 0.47, "r²SCAN": 0.46, "PBEsol": 0.425}, "spin_in_its_sphere_in_HSE06": {"s": 0.012, "p": 0.329, "d": 0.002}, "isotropic_a_MHz": {"HSE06": 24.4, "DD-PBE0": 22.0, "r²SCAN": 45.2, "PBEsol": 21.2}, "axial_b_MHz": {"HSE06": 54.0, "DD-PBE0": 53.6, "r²SCAN": 51.9, "PBEsol": 47.9}, "principal_values_in_HSE06_MHz": [132, -30.0, -29.1], "axis_of_b_in_HSE06": "-0.40 0.92 0.04", "quadrupole_coupling_eQVzz/h_MHz": {"HSE06": -25.3, "DD-PBE0": -25.1, "r²SCAN": -23.8, "PBEsol": -22.2}, "η_in_HSE06": 0.25}, {"nucleus": "¹⁷⁷Hf", "count": 1, "place_Å": "-1.62 3.44 0.32", "from_the_nearest_atom_with_the_most_spin_Å": 5.09, "neighbours": "6 O at 2.04 to 2.25 Å and 1 S at 2.55 Å", "spin_on_each_atom": {"HSE06": 0.067, "DD-PBE0": 0.067, "r²SCAN": 0.068, "PBEsol": 0.068}, "spin_in_its_sphere_in_HSE06": {"s": 0.002, "p": 0.006, "d": 0.039}, "isotropic_a_MHz": {"HSE06": 89.5, "DD-PBE0": 89.3, "r²SCAN": 90.2, "PBEsol": 85.3}, "axial_b_MHz": {"HSE06": 9.74, "DD-PBE0": 9.81, "r²SCAN": 9.56, "PBEsol": 9.72}, "principal_values_in_HSE06_MHz": [109, 80.4, 79.2], "axis_of_b_in_HSE06": "-0.52 0.83 0.20"}, {"nucleus": "¹⁷O", "count": 1, "place_Å": "2.06 -3.04 1.24", "from_the_nearest_atom_with_the_most_spin_Å": 2.78, "neighbours": "4 Hf at 2.17 to 2.24 Å", "spin_on_each_atom": {"HSE06": 0.035, "DD-PBE0": 0.036, "r²SCAN": 0.037, "PBEsol": 0.039}, "spin_in_its_sphere_in_HSE06": {"s": 0.002, "p": 0.025}, "isotropic_a_MHz": {"HSE06": -18.8, "DD-PBE0": -18.6, "r²SCAN": -20.4, "PBEsol": -17.1}, "core's_part_of_a_in_HSE06_MHz": 4.01, "axial_b_MHz": {"HSE06": -5.13, "DD-PBE0": -5.17, "r²SCAN": -5.52, "PBEsol": -5.46}, "principal_values_in_HSE06_MHz": [-29.0, -13.6, -13.6], "axis_of_b_in_HSE06": "-0.57 0.66 -0.49", "quadrupole_coupling_eQVzz/h_MHz": {"HSE06": -0.77, "DD-PBE0": -0.77, "r²SCAN": -0.77, "PBEsol": -0.76}, "η_in_HSE06": 0.94}, {"nucleus": "¹⁷O", "count": 1, "place_Å": "-0.49 -3.57 -0.40", "from_the_nearest_atom_with_the_most_spin_Å": 2.6, "neighbours": "3 Hf at 2.08 to 2.12 Å", "spin_on_each_atom": {"HSE06": 0.04, "DD-PBE0": 0.041, "r²SCAN": 0.044, "PBEsol": 0.046}, "spin_in_its_sphere_in_HSE06": {"s": 0.002, "p": 0.032}, "isotropic_a_MHz": {"HSE06": -15.4, "DD-PBE0": -15.1, "r²SCAN": -17.0, "PBEsol": -12.8}, "core's_part_of_a_in_HSE06_MHz": 5.31, "axial_b_MHz": {"HSE06": -6.55, "DD-PBE0": -6.59, "r²SCAN": -7.12, "PBEsol": -6.96}, "principal_values_in_HSE06_MHz": [-28.5, -8.92, -8.87], "axis_of_b_in_HSE06": "0.55 0.83 0.06", "quadrupole_coupling_eQVzz/h_MHz": {"HSE06": -1.15, "DD-PBE0": -1.12, "r²SCAN": -1.0, "PBEsol": -0.93}, "η_in_HSE06": 0.59}, {"nucleus": "¹⁷O", "count": 1, "place_Å": "2.48 -2.94 -1.39", "from_the_nearest_atom_with_the_most_spin_Å": 2.97, "neighbours": "4 Hf at 2.14 to 2.26 Å", "spin_on_each_atom": {"HSE06": 0.019, "DD-PBE0": 0.019, "r²SCAN": 0.019, "PBEsol": 0.02}, "spin_in_its_sphere_in_HSE06": {"s": 0.001, "p": 0.012}, "isotropic_a_MHz": {"HSE06": -9.65, "DD-PBE0": -9.5, "r²SCAN": -10.3, "PBEsol": -8.42}, "core's_part_of_a_in_HSE06_MHz": 1.84, "axial_b_MHz": {"HSE06": -2.49, "DD-PBE0": -2.5, "r²SCAN": -2.65, "PBEsol": -2.53}, "principal_values_in_HSE06_MHz": [-14.6, -7.17, -7.14], "axis_of_b_in_HSE06": "0.70 -0.57 -0.43", "quadrupole_coupling_eQVzz/h_MHz": {"HSE06": -0.64, "DD-PBE0": -0.64, "r²SCAN": -0.62, "PBEsol": -0.59}, "η_in_HSE06": 0.91}, {"nucleus": "¹⁷O", "count": 1, "place_Å": "-2.62 4.87 1.44", "from_the_nearest_atom_with_the_most_spin_Å": 6.97, "neighbours": "4 Hf at 2.08 to 2.27 Å", "spin_on_each_atom": {"HSE06": 0.009, "DD-PBE0": 0.009, "r²SCAN": 0.011, "PBEsol": 0.012}, "spin_in_its_sphere_in_HSE06": {"s": 0.001, "p": 0.007}, "isotropic_a_MHz": {"HSE06": -6.19, "DD-PBE0": -6.19, "r²SCAN": -7.04, "PBEsol": -6.36}, "core's_part_of_a_in_HSE06_MHz": 1.14, "axial_b_MHz": {"HSE06": -1.52, "DD-PBE0": -1.54, "r²SCAN": -1.72, "PBEsol": -1.76}, "principal_values_in_HSE06_MHz": [-9.24, -4.69, -4.64], "axis_of_b_in_HSE06": "-0.44 0.55 0.71", "quadrupole_coupling_eQVzz/h_MHz": {"HSE06": 0.84, "DD-PBE0": 0.83, "r²SCAN": 0.84, "PBEsol": 0.76}, "η_in_HSE06": 0.86}, {"nucleus": "¹⁷⁷Hf", "count": 1, "place_Å": "0.96 -1.50 2.45", "from_the_nearest_atom_with_the_most_spin_Å": 2.6, "neighbours": "6 O at 2.04 to 2.26 Å and 1 S at 2.60 Å", "spin_on_each_atom": {"HSE06": -0.001, "DD-PBE0": -0.001, "r²SCAN": -0.002, "PBEsol": 0.002}, "spin_in_its_sphere_in_HSE06": {"d": -0.001}, "isotropic_a_MHz": {"HSE06": -6.73, "DD-PBE0": -6.55, "r²SCAN": -8.44, "PBEsol": -5.05}, "axial_b_MHz": {"HSE06": -0.31, "DD-PBE0": -0.3, "r²SCAN": -0.38, "PBEsol": -0.23}, "principal_values_in_HSE06_MHz": [-7.35, -6.45, -6.4], "axis_of_b_in_HSE06": "0.38 -0.25 0.89"}], "agreement_between_methods": {"about": "Each is against HSE06. The overlap is 1 − Σ|s − s′|/Σ(|s| + |s′|) over all atoms, and is 1 where their spins are the same. The counts and the mean are over the shells above that have a principal value of 5 MHz or more in HSE06, and the mean is of the changes' sizes, in the principal value whose axis lies nearest to that of HSE06's largest. DD-PBE0 has nearly HSE06's share of exact exchange in this host, so their agreement is little test.", "DD-PBE0": {"overlap_of_the_atoms'_spins": 1.0, "shells_with_the_same_sign_of_a": "8 of 8", "same_strongest_shell": true, "mean_change_in_the_largest_principal_value_percent": 1}, "r²SCAN": {"overlap_of_the_atoms'_spins": 0.98, "shells_with_the_same_sign_of_a": "8 of 8", "same_strongest_shell": true, "mean_change_in_the_largest_principal_value_percent": 10}, "PBEsol": {"overlap_of_the_atoms'_spins": 0.95, "shells_with_the_same_sign_of_a": "8 of 8", "same_strongest_shell": true, "mean_change_in_the_largest_principal_value_percent": 9}}, "host_crystal": {"space_group": "P2_1/c", "primitive_cell_Å": ["5.1136 0.0000 -0.0068", "0.0000 5.1816 0.0000", "-0.8647 0.0000 5.2237"], "supercell_matrix": [[-1, 2, -1], [1, 2, 1], [2, -1, -1]], "nearest_image_Å": 12.4}, "run_times": ["a rough start in PBEsol or PBEsol+U, an HSE06 relaxation, and the couplings in HSE06 and then in the three other methods, in VASP (144 atoms): 8,844 s on 16 vCPUs (AMD EPYC)."]}